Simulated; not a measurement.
{"formula": "Tl3Pu2VSe6", "space_group": "C2/m", "property": "Bader charges", "method": {"name": "r²SCAN+rVV10, with Bader's analysis of the density", "program": "our DFT code", "known_error": "In our tests on over 100 crystals, our DFT code's and VASP's mean charges of an element differed by 0.01 e in the median, and by about 0.3 e at most, in perchlorates, where our DFT code's match a calculation with all the electrons."}, "notes": ["A Bader charge is not an oxidation state: in a salt it's usually smaller, and in an alloy it also counts how the atoms share the space.", "Our own script averages the atoms' charges, and gives any maximum of the density on a bond between two like atoms of a non-metal or metalloid to those atoms.", "Electrons between the atoms, as in an electride, count as an atom's unless the density has a maximum there.", "The values leave out spin–orbit coupling.", "The remaining notes are on the crystal's structure and ground state.", "A partly filled 5f shell has several states in r²SCAN, and a calculation can end in one that is up to 0.1 eV per atom above the lowest, with another gap and another ranking of the magnetic orders.", "r²SCAN puts the filled 5f levels of plutonium too high and the empty ones too low, which can close a gap, and then makes its magnetic order unreliable.", "Without a U, r²SCAN+rVV10 can turn an insulating sulfide or selenide with moments into a metal, as r²SCAN did GaV₄S₈ in our tests, though most such metals had no gap in HSE06 either.", "r²SCAN+rVV10 can give a metal moments that are too large, or that the real one lacks, and can choose the wrong order."], "caution": "The crystal's structure or ground state is in some doubt; see the notes after the results.", "values": {"mean_charges_e": {"Tl": 0.55, "Pu": 1.72, "V": 1.32, "Se": -1.07}, "mean_basin_volumes_Å3": {"Tl": 30.0, "Pu": 20.9, "V": 12.3, "Se": 30.9}}, "structure": {"cell": {"a": 7.126, "b": 12.085, "c": 7.979, "beta": 106.49}, "sites": [["Tl", "2a", 0, 0, 0], ["Tl", "4g", 0, 0.3272, 0], ["Pu", "4h", 0, 0.1659, 0.5], ["V", "2d", 0, 0.5, 0.5], ["Se", "4i", 0.2587, 0, 0.7079], ["Se", "8j", 0.222, 0.3433, 0.6983]], "relaxed_in": "r²SCAN+rVV10", "starting_structure": "a calculated one from the Alexandria database"}, "ground_state": {"method": "r²SCAN+rVV10", "program": "our DFT code", "energy_above_hull_meV_per_atom": 28, "magnetic_order": "ferromagnetic", "kind_of_order_is_decided_in_this_method": false}, "notes_on_the_results": {"notes": ["The remaining notes are on the crystal's structure and ground state.", "The ground state's moments on plutonium are the spins alone, without the orbital moments that spin–orbit coupling brings. The real moments on plutonium, and their order, may be quite different, or they may vanish.", "The magnetic order is undecided, since the lowest states are too close to rank with confidence.", "Spin–orbit coupling takes the ground state's density of states at the Fermi level from 0.27 to 0.33 per eV per atom."]}, "run_times": {"this_property": ["Our DFT code, r²SCAN+rVV10 single point with Bader charges (12 atoms, 294 k-points, spin-polarised): 4.1 min on 16 vCPUs (Intel Xeon)."]}}